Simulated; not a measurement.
{"formula": "Sr2PtZn2", "space_group": "C2/m", "property": "relaxed structure and formation energy", "method": {"name": "r²SCAN", "program": "our DFT code", "known_error": "On alloys and other crystals with few anions or none in our tests, it missed measured formation enthalpies by 0.05 eV per atom and volumes by 1.5% on average. Its competing phases and elements may have used any of our builds. Put on one zero, their energies agreed within 0.13 meV per atom in nine of ten, but about one magnetic run in fifty ended in another state."}, "notes": ["A learned potential took the relaxation's first steps, and DFT finished it. No distortion of lower symmetry was looked for, except any that an order of spins or orbitals brings, so the crystal may be unstable against one.", "The values with spin–orbit coupling rest on a further run, with no atom moved. All the others leave it out. In our tests on six compounds, our DFT code and VASP differed by 0.01 eV per atom on average in the coupling's effect on the formation energy.", "The hull is built from a list of measured and predicted phases of these elements, in the same method. Most of those were relaxed by a learned potential and then loosely by DFT, which in a few left the potential's cell as it was.", "In our tests the cohesive energies of 22 transition metals missed by 0.4 eV per atom on average, and a compound carries its elements' errors in proportion.", "The states at the Fermi level are averaged over about 0.1 eV.", "A label such as Sr1 counts that element's sites, in the structure's order.", "The formation energy is relative to fcc Sr (ferromagnetic in r²SCAN, unlike the real metal; the moments lower that metal by about 8 meV per Sr atom), fcc Pt and hcp Zn."], "values": {"formation_energy_eV_per_atom": -0.545, "energy_above_hull_meV_per_atom": 20, "cohesive_energy_eV_per_atom": 2.99, "band_gap_eV": 0.0, "states_at_fermi_level_per_eV_per_atom": 0.6, "unenhanced_sommerfeld_coefficient_mJ_per_K2_per_mol_of_atoms": 1.42, "density_g_per_cm3": 6.28, "volume_Å3_per_atom": 26.48, "magnetic_order": "none", "formation_energy_with_spin_orbit_eV_per_atom": -0.528, "band_gap_with_spin_orbit_eV": 0.0, "states_at_fermi_level_with_spin_orbit_per_eV_per_atom": 0.6, "dimensions_of_bonding": 3, "is_polar": false, "nearest_neighbours_Å": {"Pt–Zn": 2.55, "Sr–Pt": 3.15}, "neighbours": {"Sr1": "2 Pt at 3.15 Å, 6 Zn at 3.16 to 3.45 Å and 6 Sr at 4.06 to 4.24 Å", "Sr2": "4 Pt (2 at 3.24, 1 at 3.43 and 1 at 3.44 Å) and 7 Zn at 3.27 to 3.49 Å", "Pt": "3 Zn at 2.55 Å and 6 Sr at 3.15 to 3.44 Å", "Zn1": "2 Pt at 2.55 Å, 1 Zn at 2.60 Å and 6 Sr at 3.16 to 3.37 Å", "Zn2": "1 Pt at 2.55 Å, 1 Zn at 2.85 Å and 7 Sr at 3.19 to 3.49 Å"}, "lowest_mixture_of_other_formulas": [{"formula": "Sr2PtZn", "space_group": "P2_1/m", "share_of_atoms": 0.64, "formation_energy_eV_per_atom": -0.639, "structure_is_by_analogy": true}, {"formula": "SrZn5", "space_group": "Pnma", "share_of_atoms": 0.24, "formation_energy_eV_per_atom": -0.26, "structure_is_from": "the Materials Project"}, {"formula": "SrPtZn", "space_group": "P6_3/mmc", "share_of_atoms": 0.12, "formation_energy_eV_per_atom": -0.778, "structure_is_from": "Alexandria"}], "energy_above_that_mixture_meV_per_atom": 20}, "structure": {"cell": {"a": 11.516, "b": 4.327, "c": 11.815, "beta": 115.89}, "sites": [["Sr", "4i", 0.0941, 0, 0.3846], ["Sr", "4i", 0.2976, 0, 0.8626], ["Pt", "4i", 0.4287, 0, 0.1854], ["Zn", "4i", 0.0398, 0, 0.9126], ["Zn", "4i", 0.3893, 0, 0.3815]], "relaxed_in": "r²SCAN", "before_relaxation": {"source": "a calculated one from the Alexandria database", "space_group": "C2/m", "cell": {"a": 11.607, "b": 4.345, "c": 11.988, "beta": 116.37}, "sites": [["Sr", "4i", 0.0929, 0, 0.3848], ["Sr", "4i", 0.2978, 0, 0.8625], ["Pt", "4i", 0.4275, 0, 0.1864], ["Zn", "4i", 0.0399, 0, 0.9126], ["Zn", "4i", 0.3842, 0, 0.38]]}}, "notes_on_the_results": {"notes": ["Another structure of this formula, one from Alexandria in space group C2/m too but with its atoms arranged differently, lies 9 meV per atom below the crystal. That structure has a formation energy of −0.554 eV per atom and 25.8 Å³ per atom, and is listed with 10 atoms in its primitive cell. On its own mesh of k-points, that structure's gap is zero in r²SCAN.", "No lower state came from starting with parallel spins."]}, "run_times": {"relaxation_and_ground_state": ["The learned potential PET-MAD, first guess at the structure, which DFT may not use (10 atoms): 10 s on 4 vCPUs (Intel Xeon).", "Our DFT code, r²SCAN single point, 2 runs (10 atoms): 15 s (135 k-points, light settings) and 24 s (40 k-points, spin-polarised) on 4 vCPUs (AMD EPYC).", "Our DFT code, r²SCAN single point, 3 runs (10 atoms): from 11 s (135 k-points, spin-polarised, light settings) to 12 s (400 k-points) on 16 vCPUs (AMD EPYC), summing to 35 s.", "Our DFT code, r²SCAN relaxation, 2 runs (10 atoms): 15 s (180 k-points, 6 steps) and 21 s (400 k-points, 4 steps) on 16 vCPUs (AMD EPYC).", "Our DFT code, r²SCAN single point with band energies (10 atoms, 200 k-points, bands at 278 k-points): 20 s on 16 vCPUs (AMD EPYC).", "Our DFT code, r²SCAN single point with density of states (10 atoms, 100 k-points, 800-point k-mesh for the density of states): 18 s on 16 vCPUs (AMD EPYC).", "Our DFT code, r²SCAN+SOC single point with density of states (10 atoms, 100 k-points, 800-point k-mesh for the density of states): 48 s on 16 vCPUs (AMD EPYC).", "Together these used 45 vCPU-minutes."]}}